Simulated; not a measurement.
{"formula": "In3AlP4", "space_group": "P-43m", "property": "point defect", "of": {"defect": "P on Al's site"}, "method": {"name": "r²SCAN supercell at one k-point, searched from several starting structures in PBEsol, corrected for its size, and set against HSE06's band edges", "program": "VASP 6.6.1, with our DFT code for the band edges and the permittivity, and pydefect 0.10.1 for the correction", "known_error": "This sort of defect wasn't checked systematically, but donors' levels deeper than 0.1 eV were 0.4 eV from measured ones on average, and anion vacancies' 0.6 eV; formation energies were 0.5 eV off for Schottky and Frenkel pairs, nearly all in halides, and a like calculation of neutral oxygen vacancies was 0.8 eV off."}, "notes": ["The remaining notes are on the crystal's structure and ground state.", "The gap in r²SCAN is typically 20 to 30% too narrow, by our tests."], "structure": {"cell": {"a": 5.793}, "sites": [["In", "3c", 0, 0.5, 0.5], ["Al", "1a", 0, 0, 0], ["P", "4e", 0.2386, 0.2386, 0.2386]], "relaxed_in": "r²SCAN", "starting_structure": "a calculated one from the Alexandria database"}, "values": {"host_band_gap_eV": 2.0, "stable_charges": [2, 1, 0, -1], "transition_levels": [{"charges": "+2/+1", "above_valence_band_eV": 1.08, "below_conduction_band_eV": 0.92}, {"charges": "+1/0", "above_valence_band_eV": 1.23, "below_conduction_band_eV": 0.77}, {"charges": "0/-1", "above_valence_band_eV": 1.89, "below_conduction_band_eV": 0.11}], "formation_energy_with_fermi_level_at_valence_band_top_eV": {"+2": -0.23, "+1": 0.86, "0": 2.09, "-1": 3.98, "-2": 6.25}, "formation_energy_with_fermi_level_in_mid_gap_eV": 1.78, "growth_for_these_energies": {"favours_the_defect": "most", "chemical_potentials_from_elements_at_0_K_eV": {"P": 0.0, "Al": -1.49}, "in_equilibrium_with": ["the phases into which the crystal would decompose, in its place", "elemental P", "solid InP from the Materials Project"]}, "opposite_growth": {"chemical_potentials_from_elements_at_0_K_eV": {"P": -0.76, "Al": -0.74}, "in_equilibrium_with": ["the phases into which the crystal would decompose, in its place", "elemental In", "solid AlP from the Materials Project"], "adds_to_formation_energy_eV": 1.51}, "unpaired_electrons": {"+2": 0, "+1": 1, "0": 0, "-1": 1}, "capture_of_a_carrier": {"charge_before": 1, "captures": "hole", "zero_phonon_line_eV": 1.09, "relaxation_energy_eV": 0.26, "mean_phonon_energy_meV": 33, "huang_rhys_factor": 7.9, "classical_barrier_to_nonradiative_capture_eV": 0.64, "emission_peak_if_radiative_eV": 0.82, "emission_width_at_300_K_eV": 0.29}}, "ground_state": {"method": "r²SCAN", "program": "our DFT code", "energy_above_hull_meV_per_atom": 9, "magnetic_order": "none"}, "notes_on_the_results": {"notes": ["Charges from +2 to −2 were calculated, in a supercell of 48 atoms whose images lie 10.0 Å apart. There, at one mean-value k-point, away from Γ, VASP relaxed 17 defect structures with PBEsol, and then, with r²SCAN, the best at each charge that the defect held. A relaxation stops, often at its first step in the second functional, once it is predicted to gain under 4 meV more in the first or 8 meV in the second, and that gain is counted. One that runs out of steps may have up to 50 meV left. The size correction (after Kumagai and Oba) uses a static permittivity of 11.7.", "Aligned by the mean electrostatic potential, HSE06's valence-band top lies 0.25 eV below r²SCAN's, and its conduction-band bottom 0.06 eV above r²SCAN's, whose gap is 1.69 eV with the supercell's settings. Unless it is said below, a deep level stays put while those edges move, so its depth changes by that edge's shift.", "At a charge of +2, it has 4 P at 2.25 Å, where Al had 4 P at 2.39 Å. At a charge of +1, with one unpaired electron and 80% of the atoms' spin on five P, it has 4 P at 2.32 to 2.35 Å, where Al had 4 P at 2.39 Å. At a charge of 0, it has 3 P at 2.25 Å, where Al had 4 P at 2.39 Å (of which 1 P is now 3.61 Å away), and lies 1.3 Å off the site. At a charge of −1, with one unpaired electron and 59% of the atoms' spin on two P, it has 3 P at 2.28 to 2.40 Å, where Al had 4 P at 2.39 Å (of which 1 P is now 3.37 Å away), and lies 1.1 Å off the site.", "These energies put the crystal 9 meV per atom above its competing phases of other formulas, which is within the functional's error, so it is taken as level with them, which narrows the chemical potentials' range or fixes them.", "At a charge of +1 the defect can capture a hole from the valence-band top, which frees 1.09 eV. The atoms then move, by 1.8 amu^½ Å in mass-weighted distance, and give 0.26 eV to phonons, so the emission peaks at 0.82 eV. Of that relaxation, 0.05 eV is the correction for the cell's size, mostly for the ions' polarisation beyond it. The motion and its forces are only those within the cell. By the forces that set off that motion, the phonons' mean energy is 33 meV, and so the Huang–Rhys factor is 7.9. That makes the band 0.22 eV wide at half its height in the cold, and 0.29 eV at 300 K. The two states' parabolas cross 0.64 eV up, which is the classical barrier to capture without light. Any error in HSE06's gap passes into these energies. Stiff modes rule the phonons' mean energy, so the Huang–Rhys factor is a lower bound. In our tests in GaN, this method's emission peaks were 0.15 to 0.9 eV too low.", "With the Fermi level less than 0.11 eV above the valence-band top its energy is below zero, so it would form until it had pushed the Fermi level back.", "The level (0/−1) lies so near the conduction-band bottom that the charge −1 may not be stable. The charge +1 is stable by only 0.07 eV, which is within this method's error, so it may not be stable at all. Only the nearest neighbours are listed, so longer bonds may be left out."]}, "run_times": {"this_property": ["Our DFT code, r²SCAN single point (8 atoms, 54 k-points): 5 s on 4 vCPUs (AMD EPYC).", "Our DFT code, HSE06 single point with band energies (8 atoms, 54 k-points, bands at 1 k-point): 16 s on 16 vCPUs (AMD EPYC).", "Our DFT code, r²SCAN single point with band energies (8 atoms, 5×5×5 k-mesh, bands at 4 k-points): 6 s on 4 vCPUs (AMD EPYC).", "Our DFT code, r²SCAN DFPT Γ-point phonons, permittivity and Born charges with their ground state (8 atoms, 5×5×5 k-mesh, further k-points of its own for the field's response): 20 s on 16 vCPUs (AMD EPYC).", "pydefect, finite-size charge corrections, 19 runs: 1 to 3 s each on 4 vCPUs (AMD EPYC), summing to 35 s.", "Its runs, timed or not, include those on the perfect crystal, and any on an element, but not those behind its hull of competing phases."]}}